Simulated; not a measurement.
{"material": "amorphous SiO₂/largely crystalline HfO₂ with an oxide layer of 50% C and 50% Dy", "family": "dipole layers between amorphous silica and largely crystalline hafnia", "design": {"dopant": "Dy", "codopant": "C", "share": 50}, "added_cations_1e14_per_cm2": {"C": 3.63, "Dy": 3.63}, "method": "Learned potentials made this structure. NEP89 quenched the two films, and PET-MAD relaxed them, and then, with every mass set to 25 u, melted the middle of the stack at 5000 K, held it at 3200 K for 4.5 ps, cooled it to 1400 K in 9 ps and then to 100 K, and relaxed it. r²SCAN in our DFT code at 500 eV (PAW, Γ point, dipole correction) then relaxed it for up to 12 steps, towards 0.12 eV/Å. Atoms tagged 0 stayed where the potentials put them, and those tagged 2 moved as one body. The undoped stacks' and crystalline oxides' values were calculated beforehand in our DFT code, with the same PAW files. A threshold shift is the vacuum step of a blank, which is the same stack with a layer of HfO₂, less this stack's. The learned potential is poor for open 4f shells, so it melted Y in place of Dy, and only the DFT relaxation tells the two apart. There Dy is trivalent, with its 4f electrons held in the core, so their levels are left out of the gap. In trials with C alone, no chain of bonds joined the silica to the hafnia in 12 of 16 cells. The shift of such a cell is that of two separate faces with the oxide between them, and not of a bonded gate stack. About half of the carbon was free CO₂.", "check_against_measurements": "This method missed its check: for six elements, differences between mean shifts were 0.32 V off, where 0.25 was allowed and predicting no change gives 0.44. That supports a large change's direction, and not its size. The other quantities are unchecked. No measured shift was compared for C. Measured with Dy alone, in other stacks: about −0.25 V from a 1 nm cap, of which an unknown share reached the interface (Van Elshocht et al., Journal of Vacuum Science and Technology B 27, 209, 2009).", "limits": "There is no silicon channel, gate metal or fixed charge, and the layer was put at the interface by hand. The potentials have no explicit long-range electrostatics. PET-MAD's energies favour large dipoles more than r²SCAN's do, so it probably exaggerates differences between layers. The slab's free faces can set its gap. The melt's height is fixed by an assumed volume for each oxide, which the added thickness mostly repeats.", "note": "This is one small glass. Its step scatters from glass to glass by 0.6 to 1.2 V, depending on the layer, so only the mean of many is a prediction. A state's shares are as our DFT code divides it among the atoms, and another division would give other shares.", "caution": "Some of these results are doubtful; see the notes after them.", "zero_of_the_shifts": "The blank only adds HfO₂ to HfO₂, which should shift nothing, yet its vacuum step lies 0.26 ± 0.05 V from that of the stack with no layer, for an unknown cause. So the zero of these shifts is unsure by about that much, and those from the blank were mostly more negative than the measured ones.", "threshold_shift_of_all_cells_V": {"mean": -0.302, "standard_error": 0.087, "cells": 124, "mean_from_the_stack_with_no_layer": -0.033}, "r2SCAN": {"vacuum_step_hafnia_less_silica_eV": 0.04, "slab_gap_eV": 4.211, "highest_filled_state_shares": {"O": 0.95, "Si": 0.0, "Hf": 0.05, "C": 0.0, "Dy": 0.0}, "lowest_empty_state_shares": {"O": 0.69, "Si": 0.23, "Hf": 0.0, "C": 0.02, "Dy": 0.05}, "threshold_shift_V": -1.056, "largest_force_left_eV_per_angstrom": 0.078, "dopants": {"C": {"effective_coordination_number": 2.47, "oxygen_bond_angstrom": 1.22, "share_of_its_oxygens_on_Si": 0.1, "share_of_its_oxygens_on_Hf": 0.0}, "Dy": {"effective_coordination_number": 5.26, "oxygen_bond_angstrom": 2.231, "share_of_its_oxygens_on_Si": 0.25, "share_of_its_oxygens_on_Hf": 0.5}}, "Si_O_Si_bridges": 44, "oxygens_on_one_Si": 8, "O_O_bonds": 0}, "structure_from_the_learned_potentials": {"cell_angstrom": [10.5, 10.5, 30.0], "elements": "O Si O O O Si Si Si Si O O Si O O O O Si O O O O O O Si O Si O O O O O Si O O O O Si O O Si O O Si O Si Si O O O Si Si Si Si O Si Si O Si O O O Si Si O O O O O O O O O O Hf O O O Hf Hf Hf O O O Hf O O O O Hf Hf Hf Hf O Hf Hf O O O O O Hf Hf O O O Hf Hf Hf O O O O O O O Hf O O O O O O O Hf O O Hf Hf Hf O O Hf O O O O Hf O O O O O O Hf O C O Dy O O O Dy O O O O O O C Dy Dy C O C O O", "tags": "1001110111111100000110001101011101111010101110000101000111010000011100012222111221212111111121221122212122212222111211122112121221112211221122121111111111111111111111", "positions_angstrom": [[4.698, 9.786, 12.108], [4.524, 10.298, 5.926], [1.972, 4.996, 6.472], [3.352, 0.038, 9.97], [4.532, 3.08, 10.289], [4.404, 2.971, 11.903], [3.104, 3.962, 7.042], [10.383, 6.926, 13.829], [5.914, 9.788, 10.993], [1.04, 8.7, 10.325], [0.124, 5.524, 13.044], [0.874, 9.042, 11.916], [3.48, 1.663, 12.181], [6.174, 0.835, 10.631], [4.598, 0.019, 7.564], [3.506, 0.895, 5.263], [0.924, 6.164, 6.937], [7.426, 4.479, 6.319], [9.435, 8.549, 8.636], [2.426, 7.59, 15.853], [7.32, 9.141, 11.569], [1.912, 10.171, 6.868], [0.801, 6.593, 8.506], [9.848, 1.529, 6.27], [0.97, 7.927, 13.092], [0.306, 5.479, 11.43], [3.828, 8.836, 5.702], [8.085, 1.075, 12.305], [4.62, 3.964, 6.375], [3.735, 4.314, 12.482], [4.56, 5.678, 10.392], [0.067, 7.671, 9.474], [3.237, 8.404, 8.221], [5.894, 2.671, 12.488], [1.895, 5.524, 11.09], [3.742, 7.055, 12.354], [3.375, 0.174, 11.591], [7.57, 10.186, 7.519], [7.716, 2.961, 10.513], [2.565, 8.672, 6.746], [9.924, 9.711, 12.146], [9.697, 3.078, 6.677], [6.983, 1.979, 11.508], [6.061, 8.222, 14.418], [3.442, 5.691, 11.607], [2.15, 1.126, 6.146], [9.974, 0.565, 7.583], [9.91, 5.659, 6.553], [6.497, 2.114, 6.906], [4.687, 4.419, 9.384], [7.138, 0.727, 6.336], [8.596, 10.278, 11.492], [8.919, 4.444, 7.025], [8.658, 4.427, 8.644], [4.135, 9.626, 8.849], [8.426, 4.404, 10.256], [5.412, 9.013, 9.669], [6.502, 0.722, 17.373], [6.092, 4.233, 8.521], [2.141, 9.965, 12.339], [2.488, 2.455, 7.042], [8.942, 10.105, 8.402], [6.124, 3.7, 6.978], [1.508, 7.546, 6.263], [8.492, 1.073, 5.491], [9.956, 4.233, 10.884], [8.778, 0.144, 9.924], [10.045, 6.787, 10.741], [3.309, 4.565, 8.507], [6.03, 0.002, 5.39], [0.724, 1.404, 5.413], [7.62, 5.549, 11.03], [3.598, 2.746, 22.919], [5.348, 3.862, 23.2], [0.102, 5.272, 22.719], [5.342, 5.233, 24.669], [0.249, 6.921, 18.984], [7.189, 0.019, 20.578], [7.053, 5.31, 20.617], [7.101, 1.279, 24.31], [7.099, 0.023, 22.728], [8.802, 1.322, 20.851], [1.847, 10.483, 24.682], [5.204, 2.854, 19.186], [7.096, 7.996, 22.911], [5.25, 9.401, 21.036], [1.818, 9.39, 21.122], [0.19, 9.424, 19.055], [1.799, 8.14, 19.539], [3.608, 0.326, 20.611], [0.044, 5.526, 20.509], [1.774, 2.808, 19.516], [3.587, 5.273, 22.719], [6.805, 8.676, 16.259], [8.852, 3.861, 23.203], [8.845, 5.236, 24.67], [3.67, 4.299, 18.9], [8.623, 6.525, 20.21], [8.854, 10.484, 24.68], [5.349, 10.484, 24.683], [5.346, 9.114, 23.21], [3.612, 5.55, 20.584], [3.596, 0.022, 22.726], [3.406, 9.461, 19.128], [0.101, 2.746, 22.921], [3.592, 6.524, 24.304], [1.849, 3.864, 23.207], [0.07, 0.271, 20.611], [0.1, 0.024, 22.722], [0.095, 7.998, 22.914], [5.352, 2.426, 24.73], [1.841, 7.677, 24.734], [8.858, 4.16, 21.08], [6.955, 4.01, 19.085], [5.504, 1.358, 20.514], [3.6, 1.277, 24.31], [7.511, 0.966, 18.666], [5.544, 7.363, 17.301], [5.229, 4.118, 21.065], [1.851, 2.426, 24.737], [5.347, 7.674, 24.732], [7.122, 8.834, 19.399], [8.447, 8.058, 17.139], [7.094, 6.527, 24.299], [0.243, 1.61, 19.03], [7.091, 5.272, 22.715], [5.142, 8.322, 19.092], [8.847, 9.114, 23.206], [0.101, 1.275, 24.31], [0.203, 4.166, 19.094], [1.851, 6.647, 20.928], [9.052, 8.161, 19.02], [7.103, 2.747, 22.916], [8.842, 7.676, 24.731], [5.61, 2.061, 17.383], [1.94, 4.136, 21.046], [1.845, 9.114, 23.207], [3.594, 7.997, 22.92], [3.569, 10.44, 15.155], [5.476, 6.594, 20.32], [1.845, 5.234, 24.681], [8.85, 2.427, 24.737], [8.964, 9.309, 21.03], [0.095, 6.528, 24.304], [1.824, 1.416, 20.997], [0.81, 2.208, 9.981], [3.406, 6.947, 18.936], [7.142, 6.866, 12.694], [5.556, 4.563, 15.909], [1.833, 5.562, 16.53], [8.873, 7.372, 13.78], [8.881, 2.781, 19.266], [7.268, 0.168, 16.067], [5.586, 9.857, 17.606], [0.83, 2.853, 9.028], [2.414, 1.68, 16.154], [6.224, 5.325, 13.914], [0.382, 6.774, 15.386], [1.576, 6.622, 15.928], [3.922, 8.127, 14.126], [4.02, 5.762, 17.121], [5.41, 5.28, 14.882], [0.81, 1.537, 10.929], [3.0, 0.819, 15.671], [4.325, 6.045, 14.871], [3.437, 1.751, 19.094]]}, "structure_after_r2SCAN": {"cell_angstrom": [10.5, 10.5, 30.0], "elements": "O Si O O O Si Si Si Si O O Si O O O O Si O O O O O O Si O Si O O O O O Si O O O O Si O O Si O O Si O Si Si O O O Si Si Si Si O Si Si O Si O O O Si Si O O O O O O O O O O Hf O O O Hf Hf Hf O O O Hf O O O O Hf Hf Hf Hf O Hf Hf O O O O O Hf Hf O O O Hf Hf Hf O O O O O O O Hf O O O O O O O Hf O O Hf Hf Hf O O Hf O O O O Hf O O O O O O Hf O C O Dy O O O Dy O O O O O O C Dy Dy C O C O O", "tags": "1001110111111100000110001101011101111010101110000101000111010000011100012222111221212111111121221122212122212222111211122112121221112211221122121111111111111111111111", "positions_angstrom": [[4.693, 9.766, 12.078], [4.524, 10.298, 5.926], [1.972, 4.996, 6.472], [3.332, 0.024, 9.957], [4.526, 3.057, 10.264], [4.372, 2.94, 11.879], [3.104, 3.962, 7.042], [10.364, 6.871, 13.814], [5.91, 9.787, 10.979], [1.022, 8.675, 10.335], [0.142, 5.49, 13.004], [0.857, 9.017, 11.93], [3.448, 1.636, 12.148], [6.169, 0.831, 10.616], [4.598, 0.019, 7.564], [3.506, 0.895, 5.263], [0.924, 6.164, 6.937], [7.426, 4.479, 6.319], [9.435, 8.549, 8.636], [2.45, 7.312, 15.819], [7.324, 9.15, 11.534], [1.912, 10.171, 6.868], [0.801, 6.593, 8.506], [9.848, 1.529, 6.27], [0.936, 7.906, 13.103], [0.289, 5.439, 11.395], [3.828, 8.836, 5.702], [8.078, 1.079, 12.295], [4.62, 3.964, 6.375], [3.687, 4.282, 12.437], [4.549, 5.659, 10.394], [0.054, 7.659, 9.478], [3.237, 8.404, 8.221], [5.858, 2.649, 12.475], [1.861, 5.446, 11.005], [3.587, 7.045, 12.298], [3.363, 0.138, 11.586], [7.57, 10.186, 7.519], [7.678, 2.953, 10.503], [2.565, 8.672, 6.746], [9.909, 9.699, 12.141], [9.697, 3.078, 6.677], [6.961, 1.97, 11.51], [6.03, 8.094, 14.243], [3.388, 5.659, 11.571], [2.15, 1.126, 6.146], [9.974, 0.565, 7.583], [9.91, 5.659, 6.553], [6.497, 2.114, 6.906], [4.687, 4.408, 9.384], [7.138, 0.727, 6.336], [8.594, 10.284, 11.485], [8.919, 4.444, 7.025], [8.658, 4.427, 8.644], [4.135, 9.626, 8.849], [8.399, 4.383, 10.244], [5.42, 9.015, 9.646], [6.355, 0.572, 17.094], [6.092, 4.233, 8.521], [2.118, 9.948, 12.319], [2.488, 2.455, 7.042], [8.942, 10.105, 8.402], [6.124, 3.7, 6.978], [1.508, 7.546, 6.263], [8.492, 1.073, 5.491], [9.921, 4.196, 10.874], [8.791, 0.154, 9.916], [10.026, 6.752, 10.72], [3.309, 4.565, 8.507], [6.03, 0.002, 5.39], [0.724, 1.404, 5.413], [7.592, 5.555, 10.946], [3.498, 2.551, 22.647], [5.248, 3.668, 22.928], [0.001, 5.078, 22.446], [5.241, 5.039, 24.397], [0.157, 6.707, 18.73], [7.082, -0.157, 20.308], [6.957, 5.1, 20.353], [7.001, 1.085, 24.038], [6.998, -0.172, 22.456], [8.698, 1.123, 20.551], [1.747, 10.289, 24.41], [5.13, 2.627, 18.931], [6.995, 7.802, 22.639], [5.149, 9.19, 20.752], [1.723, 9.198, 20.848], [0.099, 9.217, 18.796], [1.709, 7.929, 19.279], [3.492, 0.121, 20.353], [-0.046, 5.311, 20.243], [1.673, 2.591, 19.248], [3.486, 5.079, 22.447], [6.788, 8.509, 16.095], [8.751, 3.667, 22.931], [8.744, 5.041, 24.398], [3.616, 4.087, 18.632], [8.519, 6.318, 19.946], [8.753, 10.289, 24.408], [5.248, 10.29, 24.411], [5.245, 8.92, 22.938], [3.52, 5.337, 20.323], [3.495, -0.173, 22.454], [3.305, 9.259, 18.86], [0.0, 2.552, 22.649], [3.491, 6.33, 24.032], [1.748, 3.669, 22.935], [-0.028, 0.073, 20.34], [-0.0, -0.171, 22.45], [-0.006, 7.803, 22.642], [5.252, 2.232, 24.458], [1.74, 7.482, 24.462], [8.761, 3.951, 20.794], [6.848, 3.818, 18.805], [5.386, 1.151, 20.285], [3.499, 1.082, 24.038], [7.307, 0.87, 18.416], [5.469, 7.195, 17.036], [5.136, 3.915, 20.794], [1.751, 2.231, 24.465], [5.246, 7.479, 24.46], [7.033, 8.682, 19.08], [8.427, 7.847, 16.895], [6.993, 6.332, 24.027], [0.145, 1.398, 18.752], [6.991, 5.078, 22.442], [5.042, 8.136, 18.848], [8.746, 8.92, 22.934], [0.0, 1.08, 24.038], [0.114, 3.964, 18.824], [1.764, 6.448, 20.663], [8.972, 7.957, 18.797], [7.002, 2.553, 22.644], [8.741, 7.482, 24.459], [5.42, 1.876, 17.059], [1.849, 3.941, 20.762], [1.744, 8.92, 22.935], [3.494, 7.802, 22.648], [3.498, 10.277, 15.059], [5.399, 6.392, 20.034], [1.745, 5.04, 24.409], [8.749, 2.232, 24.465], [8.858, 9.11, 20.75], [-0.006, 6.334, 24.032], [1.711, 1.226, 20.736], [0.784, 2.183, 10.032], [3.33, 6.737, 18.683], [7.145, 6.86, 12.629], [5.629, 4.41, 15.729], [1.811, 5.235, 16.258], [8.861, 7.326, 13.735], [8.788, 2.598, 18.974], [7.216, -0.001, 15.851], [5.47, 9.692, 17.335], [0.875, 2.806, 9.064], [2.451, 1.634, 15.972], [6.309, 5.237, 13.762], [0.355, 6.655, 15.358], [1.563, 6.368, 15.816], [3.896, 7.972, 14.139], [4.002, 5.541, 16.916], [5.477, 5.139, 14.717], [0.716, 1.535, 10.996], [2.986, 0.712, 15.542], [4.366, 5.867, 14.678], [3.344, 1.543, 18.849]]}, "notes_on_the_results": {"known_limit": "Where our DFT code holds a lanthanide's 4f shell in the core, it uses pslibrary's PAW files with an added f projector. That projector was set by agreement with VASP, so a repeat in VASP isn't wholly independent. "}, "run_times": ["melt and quench of 2 cells with the learned potential PET-MAD, 64 runs (166 atoms): 3,417 to 6,874 s each on 4 vCPUs (AMD EPYC, Intel Xeon).", "r²SCAN relaxation in our DFT code, 124 runs (166 atoms): 164 to 922 s each on 16 vCPUs (AMD EPYC, Intel Xeon).", "HSE06 single point in our DFT code, 4 runs (166 atoms): 474 to 797 s each on 16 vCPUs (AMD EPYC, Intel Xeon)."]}